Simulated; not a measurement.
{"film": "CoSi", "face": "CoSi(100)", "precursor": "CoCl2", "co_reactants": ["SiH4", "H2"], "about": "A calculated cycle of thermal atomic layer deposition (ALD), in growth on one face of the film itself, so it says nothing of nucleation on another material. Its values are calculated, and use a measurement only where they say so. The precursor and the process may never have been tried, and volatility wasn't calculated. * marks an adsorbed species, (g) a gas and (s) a solid. Formulas show which atoms are joined, and no multiple bonds.", "caveat": "In rev-vdW-DF2's tests of this slab with Cl, CO and an adatom, a finer k-mesh than the energies' moved an energy of adsorption by up to 0.008 eV (0.5%), a wider cell (where the site was the same) by 0.005 eV (0.3%), and more held layers by 0.01 eV (0.7%), where the percentages are of those energies' mean size. The clean slab has no moment in rev-vdW-DF2, but r²SCAN+rVV10 has a magnetic state that is 20 meV an atom lower, which isn't used.", "series": ["Thermal ALD on CoSi(100) with SiH4 and then H2, in which the metal's precursor changes", "Thermal ALD on CoSi(100) from CoCl2, in which the co-reactant changes", "Thermal ALD from CoCl2 and SiH4 and then H2, in which the film or its face changes"], "conditions": "CoCl2 at 10 Pa for 2 s, then SiH4 at 100 Pa for 10 s, then H2 at 100 Pa for 10 s, each followed by 5 s in vacuum. Single CoCl2 units are in equilibrium with larger molecules, which are taken to land as such units with no barrier.", "method": {"slab": "The slab was cut from the crystal at rev-vdW-DF2's lattice (a = 4.419 Å), and is 7.5 Å thick, with its lowest 50% of atoms held and Co and Si outermost. In rev-vdW-DF2 it had the lowest surface energy, by only 1 to 3%, of 29 endings of 6 low-index faces that aren't polar, each in its smallest cell, at chemical potentials midway between those of the film's equilibria with its two neighbouring solids.", "dft": "Plane-wave PAW DFT in our DFT code. Each adsorbed fragment and each step was calculated alone on a slab about 11 to 14 Å wide. Learned potentials proposed poses and paths, and rev-vdW-DF2 gave the structures and the adsorbates' harmonic vibrations. r²SCAN+rVV10, optB88-vdW and RPBE are single points on those. optB88-vdW is close kin to rev-vdW-DF2, so their agreement shows little. RPBE has no dispersion, and can leave a molecule unbound on those structures, which acts as a false barrier to its landing, so its kinetics means little for bulky precursors. r²SCAN+rVV10 would make this slab a magnet, so for states with a moment it ran without spin, and rev-vdW-DF2's change with spin was added. ", "network": "The steps were listed by rule: the loss of each ligand, the scissions of small fragments, chosen transfers of H and of ligands, and the ways to volatile products. A step outside that list may be faster. A metal complex or silane that any of our cycles doses is taken only in the pose in which it lands, even where a step makes it on the face. Some have a form that is lower by 0.2 to about 2 eV, so such a step can be far too slow.", "rates": "Harmonic transition-state theory, on the adsorbates' own modes less a saddle's lowest, with those under 50 cm⁻¹ raised to that, and ideal gases with their full entropy. There's no tunnelling, and equivalent paths count once. Diffusion and a molecule's landing in its adsorbed state are assumed to have no barrier. An atom joins or leaves a solid, with no barrier, as a bare adatom. On a flat face a lone one usually lies well above the solid, so the last ligand may leave more easily at a real step or island. A metal atom can also do so with one of the face's O, as at a kink, and in a further run with one halogen. Either can give etching, which may or may not be real. Where DFT's layers of a compound film's own elements, or of Al or Zn, gather into islands, atoms also pass straight between those and the solids, which can speed etching as well as growth, though a step's values are a lone adatom's. Other atoms first have to leave theirs.", "simulation": "Our own mean-field rate equations, with 15 sites a nm² and nothing fitted to measurements, ran from the clean face for up to 100 cycles. Residues can go on building up for thousands, so even a growth that isn't marked as still changing may later fall, or stop. By-products never return, one with a metal, Si or B but no C or H leaves no faster than its vapour pressure in that functional allows (where it isn't also a reactant, and the calculated solids and 100 Pa of O2 can make it up; RPBE's is often many powers of ten above the others', and can give false etching), and the face keeps its structure. In a cycle, residues stay on top and block the face, and a solid that their chemical potentials favour is only noted. The precursor was also run by itself, on the steps that all its cycles on this face share, and once more with its metal's carbides, nitrides, oxides and phosphides free to grow and one atomic layer of the film within reach. Any carbon of its own can also become graphite, with no barrier, in a third such run, and in no other. In those three its own O, and its N except on a nitride, are crowded as its other fragments are. No other solid has a surface of its own, so the model can miss the growth of an oxide that ends a real window. The cycles ended sooner only where they repeated exactly, or were very slow to integrate. Any others are marked as still changing if their deposit varied by over 5% plus 0.005 atoms a nm² in the last 30, unless they swing. A swing's mean can depend on the time steps. The metal and each calculated compound of the film's two elements can grow, with no barrier to nucleation or to mixing, though a bare metal atom reaches a compound only through its pure solid, and one atomic layer of the earlier film can react in each cycle, or in the whole of a reactant's run by itself. Many windows rest on that depth. Si or B that nothing takes up stays adsorbed, so its dose limits itself by assumption. Bare foreign adatoms that are under 1e-20 a site name no solid, unless the face also holds islands of them, or bare carbon chains.", "crowding": "A fragment's binding weakens as in DFT's layers of it, or of one with the same two or more atoms other than H, and steeply beyond the densest, which a small cell can make too sharp for a large ligand. Any other, and NH3, is raised by the layer's spreading pressure times its van der Waals footprint, and if it's volatile by at most its binding. Any attraction in DFT's layers is left out, unless single atoms gather into islands. A gas with a calculated vapour pressure counts as volatile above 1e-4 Pa, a sharp switch that can itself start or stop the growth. Only this cycle's own layers lend their curves, so another cycle on this face may crowd the same fragment differently. A molecule that may lie on top of the layer takes almost no room, so one that evaporates slowly can pile up past a layer. A metal complex's saddle is raised as its reactants are, and any other by the mean of its two sides. There are no hydrogen bonds between unlike species, so NH3 and H2O are hindered too much. In 5678 of our rev-vdW-DF2 calculations of a fragment or a saddle in a layer of another, made after this rule was chosen, the mean rise was 0.52 eV, and 0.80 eV by this rule, whose mean error was 0.50 eV (77% of the rises' mean size). 40% of those layers were of O, CO, Cl or F, and 75% on pure metals. A full layer can jam, since a step's products need their whole size in it, which can give a false lack of growth. Growth can be very sensitive to those sizes: making one residue 7% smaller cut one cycle's a hundredfold, and giving fragments that differ only in H their own sizes, in place of one, moved some onsets by over 200 K, in several functionals alike. The model also assumes that H crowds only H, that bare metal atoms crowd only each other, that a co-reactant's own O, N, halogen, Si, B, Al or Zn species crowd only each other (but for O beside a halide or oxide precursor), and that all the rest crowd each other. In DFT's layers those groups do crowd each other. The assumption stands in for a real layer's defects and for reactions on top of it, so the groups' amounts can add up to more than a real face holds. One further run has a single group."}, "checks_against_measurements": ["This model missed our pass mark against published processes (70% of each outcome right, and temperatures within 50 K, better than guessing their median and 75% in order). So did an earlier version, whose cases guided its changes. It ran at its own doses, on flat faces, and is fitted to no case, but wasn't built blind to any. Growth counted, self-limited or not, at any temperature that the paper tried, unless one foreign solid stayed favoured. The figures are rev-vdW-DF2's. Its new cases are too few for a pass. Of 6 processes that grew the metal, it grew it in 3, but all of those are just old cases with one more dose. In 6 that grew an oxide or a nitride, it grew no metal, but nothing else either. For 7 precursors, its temperatures of decomposition were a mean 219 K from the published ones (42% of the absolute temperature; +162 K with its sign), or 120 K (23%; +40 K) if their carbon can become graphite, against 85 K for guessing their median. Many of the published ones are only upper bounds, and one is disputed. On the old cases, which are no test of the changes, it grew the metal in 19 of the 24 that did (RPBE in 4, and rev-vdW-DF2 in 2 if every adsorbate crowds every other), and wrongly in 3 of the 11 that didn't. It was off by 78 K (16%; +58 K) in 18 lowest reported temperatures of growth, against 47 K for guessing, and by 267 K (50%; +255 K) in 8 of decomposition, or 126 K (24%; +37 K) with graphite, against 86 K. Temperatures outside 50 to 650 °C count as those ends, and without graphite 9 of the 15 precursors didn't decompose below 650 °C. Most of the processes that grew the metal burn the ligands of Ru, Rh or Ir, and none confirms the model's growth from a chloride, or of a silicide or an aluminide.", "Against the tabulated enthalpies of 26 whole reactions of 12 precursors (halides, carbonyls and RuO₄), for each molecule of precursor, the mean absolute error was 1.57 eV (47% of the mean size) in rev-vdW-DF2, 1.59 (47%) in r²SCAN+rVV10, 1.94 (57%) in optB88-vdW and 1.76 (52%) in RPBE. Every one was too far uphill in every method, so the methods' spread doesn't show this error. VASP repeated three of them in all but RPBE, and was a further 0.05 to 0.36 eV uphill (2% to 13% of the error). In rev-vdW-DF2, 93 differences between them of over 0.3 eV (5.1 on average) were 15% off, and 95% had the right sign. So rev-vdW-DF2 missed our pass mark (0.5 eV and 15%). For 3 that burn two precursors' ligands, the mean absolute error was 5.53 eV (8.9% of the mean size) in rev-vdW-DF2, 4.46 (7.1%) in r²SCAN+rVV10, 5.67 (9.1%) in optB88-vdW and 4.88 (7.8%) in RPBE. So rev-vdW-DF2 missed our pass mark (the same).", "Against 15 barriers of small molecules on Ru, Rh, Ir and NiAl, derived from measurements (three are those of functionals that match molecular beams, one of them RPBE), the mean absolute error was 0.41 eV (46% of the mean size) in rev-vdW-DF2, 0.50 (55%) in r²SCAN+rVV10, 0.35 (39%) in optB88-vdW and 0.16 (18%) in RPBE. On average rev-vdW-DF2 put the 7 from the gas 0.56 eV (77%) too low, the 5 splittings on the surface 0.29 eV (31%) too low and the 3 recombinations 0.28 eV (22%) too high. In rev-vdW-DF2, 29 differences between them of over 0.2 eV (0.87 on average) were 58% off, and 86% had the right sign. So rev-vdW-DF2 missed our pass mark (0.2 eV and 25%, with differences under 50% off and 85% right in sign). RPBE met it. Trends between faces are barely tested. No measured case had a halogen, a precursor or a large ligand, or was on Mo or a silicide.", "Against 9 binding energies of H, O and small molecules on Ru, Rh and Ir, derived from measurements, the mean absolute error was 0.33 eV (29% of the mean size) in rev-vdW-DF2, 0.49 (43%) in r²SCAN+rVV10, 0.33 (29%) in optB88-vdW and 0.29 (25%) in RPBE. In rev-vdW-DF2, all of them were too strong. RPBE's error is mostly that of NH₃ and two alkanes, which it binds too weakly or not at all. In rev-vdW-DF2, 7 differences between them of over 0.2 eV (0.61 on average) were 25% off, and 100% had the right sign. So rev-vdW-DF2 missed our pass mark (0.2 eV and 25%, with differences under 50% off and 85% right in sign). Trends between faces are barely tested. No measured case had a halogen, a precursor or a large ligand, or was on Mo or a compound."], "this_network": {"fragments": 23, "steps": {"with a saddle": 30, "with no saddle on their lowest proposed path": 1, "dropped, since a fragment of theirs falls apart by itself": 1}, "layers": 7}, "how_steps_are_given": "Each functional's list is the reaction energy and the barrier (electronic, in eV), and log10 of the rate constant per second at 200, 300 and 400 °C. All are for the bare face, and count from reactants that lie apart, so crowding changes them. A rate is the constant times each reactant's coverage, and a landing's is for one site at its dose's pressure. The bonds and the prefactor are rev-vdW-DF2's, and the prefactor goes with the electronic barrier at 300 °C. The lists of fastest steps rank only scissions, chosen transfers and desorption, and not additions or most other reverse steps, which may be faster.", "cycle": {"simulation": "rev-vdW-DF2's at 200 °C", "outcome": "self-limited growth, off the film's composition", "its last cycle's balance for each Co atom, to two figures, without traces but with side reactions, which an endless supply of gas can make huge": "0.5 [CoCl2]2(g) + 2.9 SiH4(g) → CoSi2(s) + 0.16 SiHCl3(g) + 0.66 SiCl2(g) + 0.12 SiH3Cl(g) + 5.6 H2(g) + 0.076 HCl(g)", "route": "One closed route along that cycle's net flows, for one unit of CoSi2. Others run beside it, so its net reaction needn't be the balance. On balance this route takes up no H2.", "net": {"reaction": "1/2 [CoCl2]2(g) + 3 SiH4(g) → CoSi2(s) + SiCl2(g) + 6 H2(g)", "electronic energy, and free energy at 200, 300 and 400 °C with each gas at 1 bar, in eV": {"rev-vdW-DF2": [-2.71, -4.59, -4.93, -5.29], "r²SCAN+rVV10": [-1.74, -3.61, -3.96, -4.31], "optB88-vdW": [-2.26, -4.13, -4.48, -4.84], "RPBE": [-1.74, -3.61, -3.96, -4.32]}, "agreement": "The functionals agree on the sign at 300 °C, where they differ by up to 0.97 eV, or 22% of its mean size.", "by_other_methods": {"about": "Enthalpy at 298 K, partly from measurement. The gases and the solid's free atoms are in each method, in Gaussians, with rev-vdW-DF2's vibrations. The atoms condense by their elements' measured enthalpies of sublimation (CRC Handbook, 2000), and a compound forms from its elements in rev-vdW-DF2. It has no spin–orbit coupling, whose lowering of a heavy atom would put deposition further downhill. No rate or simulation uses it. Against the tabulated enthalpies of 12 reductions of gaseous halides and oxides by H₂, the mean absolute error was 0.46 eV (20% of the mean size) in ωB97M-V, 0.55 (23%) in ωB97M(2) and 0.35 (15%) in CCSD(T). So ωB97M-V missed our pass mark (0.5 eV and 15%). On the 26 reactions by which the slabs' methods were checked, the mean absolute error was 0.72 eV (21% of the mean size) in ωB97M-V, 0.85 (25%) in ωB97M(2) and 0.32 (9.4%) in CCSD(T). On the 3 that burn ligands, the mean absolute error was 1.68 eV (2.7% of the mean size) in ωB97M-V, 1.68 (2.7%) in ωB97M(2) and 0.32 (2.1%) in CCSD(T) (on the 1 that gave a value). No scored case had Rh or Ir. The double hybrid ωB97M(2) can break down on Ni and Co complexes: it gives 4.0 eV for Ni(CO)4 → Ni + 4 CO, over twice CCSD(T)'s 1.9. No scored case had Co.", "enthalpy_at_25_°C_eV": {"ωB97M-V": -2.12, "ωB97M(2)": -1.96}}}, "doses": [{"dose": "CoCl2", "sum": "1/2 [CoCl2]2(g) → CoCl2*", "steps": [{"step": "[CoCl2]2(g) → 2 CoCl2*", "times": "1/2", "rev-vdW-DF2": [-6.4, 0.0, 3.7, 3.6, 3.3], "r²SCAN+rVV10": [-5.46, 0.0, 3.7, 3.5, 2.7], "optB88-vdW": [-6.22, 0.0, 3.7, 3.6, 3.1], "RPBE": [-4.17, 0.0, 3.1, 1.4, 0.1]}]}, {"dose": "SiH4", "sum": "CoCl2* + 3 SiH4(g) → CoSi2(s) + SiCl2(g) + 6 H2(g)", "steps": [{"step": "CoCl2* → CoCl* + Cl*", "rev-vdW-DF2": [0.47, 0.65, 6.1, 7.3, 8.1], "r²SCAN+rVV10": [0.59, 0.76, 4.9, 6.3, 7.3], "optB88-vdW": [0.45, 0.64, 6.2, 7.4, 8.2], "RPBE": [0.29, 0.5, 7.6, 8.5, 9.2], "bonds_at_the_saddle": "Co–Cl 3.15 Å", "log10_prefactor": 13.0}, {"step": "SiH4(g) → SiH4*", "times": "3", "rev-vdW-DF2": [-1.07, 0.0, 5.2, 5.1, 5.1], "r²SCAN+rVV10": [-1.32, 0.0, 5.2, 5.1, 5.1], "optB88-vdW": [-0.95, 0.0, 5.2, 5.1, 5.1], "RPBE": [-0.51, 0.0, 5.2, 5.1, 5.1]}, {"step": "CoCl* → Co* + Cl*", "rev-vdW-DF2": [0.78, 0.8, 4.3, 5.8, 6.8], "r²SCAN+rVV10": [0.9, 0.92, 3.1, 4.7, 5.9], "optB88-vdW": [0.78, 0.79, 4.4, 5.8, 6.9], "RPBE": [0.73, 0.74, 4.9, 6.3, 7.2], "bonds_at_the_saddle": "Co–Cl 3.19 Å", "log10_prefactor": 12.8}, {"step": "SiH4* → SiH3* + H*, with no saddle by assumption", "times": "3", "note": "Many starts of SiH4* fell apart as they relaxed on the learned potential PET-MAD, so the simulation lets it split and rejoin with no saddle, beside any path that has one. DFT didn't test that.", "reaction_energy_eV": {"rev-vdW-DF2": -0.36, "r²SCAN+rVV10": -0.41, "optB88-vdW": -0.27, "RPBE": -0.25}}, {"step": "SiH3* → SiH2* + H*", "times": "3", "rev-vdW-DF2": [0.04, 0.2, 11.6, 11.9, 12.1], "r²SCAN+rVV10": [-0.02, 0.16, 12.1, 12.3, 12.5], "optB88-vdW": [0.09, 0.25, 11.1, 11.5, 11.8], "RPBE": [0.06, 0.18, 11.8, 12.1, 12.3], "bonds_at_the_saddle": "Si–H 2.28 Å", "log10_prefactor": 13.7}, {"step": "SiH2* → SiH* + H*", "times": "3", "rev-vdW-DF2": [0.24, 0.24, 11.4, 11.8, 12.0], "r²SCAN+rVV10": [0.4, 0.4, 9.8, 10.5, 11.0], "optB88-vdW": [0.25, 0.25, 11.4, 11.8, 12.0], "RPBE": [0.24, 0.24, 11.3, 11.7, 11.9], "bonds_at_the_saddle": "Si–H 2.51 Å", "log10_prefactor": 13.9}, {"step": "SiH* → Si* + H*", "times": "3", "rev-vdW-DF2": [-0.04, 0.01, 12.9, 12.9, 13.0], "r²SCAN+rVV10": [-0.05, 0.0, 13.0, 13.1, 13.1], "optB88-vdW": [-0.04, 0.03, 12.7, 12.8, 12.8], "RPBE": [-0.05, 0.02, 12.9, 12.9, 13.0], "bonds_at_the_saddle": "Si–H 2.17 Å", "log10_prefactor": 13.1}, {"step": "Cl* + Si* → SiCl*", "rev-vdW-DF2": [-0.03, 0.06, 11.9, 12.1, 12.1], "r²SCAN+rVV10": [0.03, 0.13, 11.2, 11.4, 11.6], "optB88-vdW": [-0.04, 0.05, 12.0, 12.1, 12.2], "RPBE": [0.03, 0.12, 11.3, 11.5, 11.7], "bonds_at_the_saddle": "Si–Cl 3.07 Å", "log10_prefactor": 12.6}, {"step": "SiCl* + Cl* → SiCl2*", "rev-vdW-DF2": [0.06, 0.29, 9.2, 9.8, 10.2], "r²SCAN+rVV10": [-0.01, 0.22, 10.1, 10.5, 10.8], "optB88-vdW": [0.06, 0.28, 9.3, 9.9, 10.2], "RPBE": [0.01, 0.2, 10.2, 10.6, 10.9], "bonds_at_the_saddle": "Cl–Si 3.58 Å", "log10_prefactor": 12.4}, {"step": "SiCl2* → SiCl2(g)", "rev-vdW-DF2": [2.42, 2.42, -7.8, -3.5, -0.5], "r²SCAN+rVV10": [2.89, 2.89, -12.8, -7.6, -4.0], "optB88-vdW": [2.29, 2.29, -6.4, -2.4, 0.5], "RPBE": [1.55, 1.55, 1.5, 4.1, 6.0], "log10_prefactor": 17.8}, {"step": "2 H* → H2*", "times": "6", "rev-vdW-DF2": [-0.21, 0.22, 11.6, 12.0, 12.3], "r²SCAN+rVV10": [-0.26, 0.16, 12.2, 12.5, 12.7], "optB88-vdW": [-0.2, 0.26, 11.1, 11.6, 11.9], "RPBE": [-0.21, 0.26, 11.1, 11.6, 11.9], "bonds_at_the_saddle": "H–H 1.97 Å", "log10_prefactor": 13.9}, {"step": "H2* → H2(g)", "times": "6", "rev-vdW-DF2": [0.66, 0.66, 8.5, 9.6, 10.3], "r²SCAN+rVV10": [0.83, 0.83, 6.6, 8.0, 9.0], "optB88-vdW": [0.59, 0.59, 9.2, 10.2, 10.8], "RPBE": [0.44, 0.44, 10.8, 11.5, 11.9], "log10_prefactor": 15.3}, {"step": "Co* → Co(s)", "note": "r²SCAN+rVV10's energy is left out, since the adatom's borrowed change with spin wouldn't cancel against the solid's own. That functional's simulation still uses it.", "reaction_energy_eV": {"rev-vdW-DF2": -1.12, "optB88-vdW": -1.08, "RPBE": -0.96}}, {"step": "1/2 Co(s) + Si* → 1/2 CoSi2(s)", "times": "2", "reaction_energy_eV": {"rev-vdW-DF2": -0.59, "r²SCAN+rVV10": -0.55, "optB88-vdW": -0.58, "RPBE": -0.57}}]}]}, "competing_reactions": {"fastest_steps_of_each_reactant_and_ligand": {"CoCl2*": [{"step": "CoCl2* + Si* → CoCl* + SiCl*", "note": "Its top is the highest of several saddles.", "rev-vdW-DF2": [0.44, 0.44, 8.8, 9.7, 10.3], "r²SCAN+rVV10": [0.62, 0.62, 6.9, 8.1, 9.0], "optB88-vdW": [0.41, 0.41, 9.0, 9.9, 10.5], "RPBE": [0.32, 0.32, 10.1, 10.8, 11.3], "bonds_at_the_saddle": "Co–Cl 3.08 Å, Cl–Si 2.11 Å", "log10_prefactor": 13.5}, {"step": "CoCl2* → CoCl* + Cl*", "values": "as above"}, {"step": "CoCl2* + SiH3* → CoCl* + SiH3Cl*", "rev-vdW-DF2": [0.53, 0.93, 3.3, 5.1, 6.3], "r²SCAN+rVV10": [0.74, 1.13, 1.2, 3.3, 4.8], "optB88-vdW": [0.41, 0.82, 4.5, 6.1, 7.1], "RPBE": [0.33, 0.75, 5.2, 6.7, 7.6], "bonds_at_the_saddle": "Co–Cl 2.72 Å, Cl–Si 2.81 Å", "log10_prefactor": 13.2}, {"step": "CoCl2* → CoCl2(g)", "rev-vdW-DF2": [3.98, 3.98, -23.7, -16.4, -11.4], "r²SCAN+rVV10": [3.44, 3.44, -17.9, -11.7, -7.4], "optB88-vdW": [3.85, 3.85, -22.3, -15.3, -10.5], "RPBE": [2.61, 2.61, -9.1, -4.4, -1.1], "log10_prefactor": 18.5}], "SiH4*": [{"step": "SiH4* → SiH3* + H*", "rev-vdW-DF2": [-0.36, 0.09, 12.0, 12.1, 12.2], "r²SCAN+rVV10": [-0.41, 0.17, 11.1, 11.4, 11.6], "optB88-vdW": [-0.27, 0.07, 12.2, 12.3, 12.4], "RPBE": [-0.25, 0.11, 11.7, 11.9, 12.0], "bonds_at_the_saddle": "Si–H 1.93 Å", "log10_prefactor": 12.9}, {"step": "SiH4* + Cl* → SiH3* + HCl*", "rev-vdW-DF2": [0.57, 0.66, 6.0, 7.2, 8.0], "r²SCAN+rVV10": [0.58, 0.71, 5.5, 6.8, 7.7], "optB88-vdW": [0.67, 0.69, 5.8, 7.0, 7.8], "RPBE": [0.63, 0.68, 5.8, 7.0, 7.9], "bonds_at_the_saddle": "Si–H 2.12 Å, H–Cl 1.43 Å", "log10_prefactor": 13.0}, {"step": "SiH4* → SiH4(g)", "rev-vdW-DF2": [1.07, 1.07, 4.8, 6.7, 8.0], "r²SCAN+rVV10": [1.32, 1.32, 2.1, 4.5, 6.1], "optB88-vdW": [0.95, 0.95, 6.0, 7.7, 8.9], "RPBE": [0.51, 0.51, 10.7, 11.6, 12.1], "log10_prefactor": 16.1}], "H2*": [{"step": "H2* → 2 H*", "rev-vdW-DF2": [0.21, 0.43, 9.6, 10.2, 10.7], "r²SCAN+rVV10": [0.26, 0.42, 9.6, 10.3, 10.7], "optB88-vdW": [0.2, 0.46, 9.2, 9.9, 10.4], "RPBE": [0.21, 0.47, 9.1, 9.8, 10.4], "bonds_at_the_saddle": "H–H 1.97 Å", "log10_prefactor": 14.0}, {"step": "H2* → H2(g)", "values": "as above"}, {"step": "H2* + Cl* → HCl* + H*", "note": "Its lowest proposed path had no saddle. Any further barrier is the height of a pose on that path over the lowest one.", "rev-vdW-DF2": [1.14, 1.14, 1.8, 3.9, 5.5], "r²SCAN+rVV10": [1.26, 1.26, 0.6, 2.9, 4.6], "optB88-vdW": [1.14, 1.14, 1.8, 4.0, 5.5], "RPBE": [1.1, 1.13, 2.2, 4.3, 5.8], "log10_prefactor": 14.0}]}, "the_precursor_alone": {"about": "One dose and purge of the precursor on the clean face at 400 °C, in rev-vdW-DF2's simulation.", "gases_given_off_less_taken_up_per_nm2": {"[CoCl2]2(g)": -6.5, "SiCl4(g)": 6.0, "CoCl2(g)": -5.8, "Cl2(g)": 1.6, "SiCl2(g)": 1.5}, "left_on_each_nm2": {"CoCl2*": 3.7, "Co*": 0.12, "Cl*": 0.12}, "doubt": "For its gases to leave at 400 °C, the model's crowding has to weaken their binding: Cl2's by at least 1.8 eV. On a real face they may stay, or react in another way.", "one_of_its_routes": "[CoCl2]2(g) → 2 CoCl2*", "steps": [{"step": "[CoCl2]2(g) → 2 CoCl2*", "values": "as above"}]}, "by_thermodynamics": {"about": "Each reactant's most favourable overall reaction by itself or with the film, whatever its rate, among the calculated solids and this network's gases, by rev-vdW-DF2's free energy at 300 °C.", "CoCl2": {"reaction": "4 CoSi(s) + [CoCl2]2(g) → 3 Co2Si(s) + SiCl4(g)", "electronic energy, and free energy at 200, 300 and 400 °C with each gas at 1 bar, in eV": {"rev-vdW-DF2": [-3.64, -3.27, -3.19, -3.11], "r²SCAN+rVV10": [-2.62, -2.24, -2.16, -2.09], "optB88-vdW": [-3.65, -3.27, -3.19, -3.12], "RPBE": [-2.72, -2.35, -2.27, -2.19]}, "agreement": "The functionals agree on the sign at 300 °C, where they differ by up to 1.03 eV, or 38% of its mean size."}, "SiH4": {"reaction": "CoSi(s) + SiH4(g) → CoSi2(s) + 2 H2(g)", "electronic energy, and free energy at 200, 300 and 400 °C with each gas at 1 bar, in eV": {"rev-vdW-DF2": [-0.4, -0.92, -1.02, -1.12], "r²SCAN+rVV10": [-0.43, -0.95, -1.04, -1.14], "optB88-vdW": [-0.32, -0.84, -0.93, -1.04], "RPBE": [-0.15, -0.67, -0.77, -0.87]}, "agreement": "The functionals agree on the sign at 300 °C, where they differ by up to 0.27 eV, or 29% of its mean size."}, "H2": "none"}, "decomposition_in_the_gas": {"method": "Single points in Gaussian bases in our DFT code, on PBE0-D3(BJ) structures, for the single steps that a search with the learned potential OrbMol-v2 found likeliest. Saddles have transition-state theory's rates, and bonds that break without one a ceiling, from rejoining at every collision. The rates are for 10 Pa of the vapour in 100 Pa of N2, and are forward ones alone, so less is lost where the products rejoin. Surfaces, chains and routes of several steps aren't counted, and can be far faster. Against 5 measured rates of silanes' and aluminium alkyls' eliminations at high pressure, the rates were off by a mean factor of 18.1 in ωB97M-V, 19.8 in PBE0-D3(BJ) and 86.0 in r²SCAN-D4. As free-energy barriers, in ωB97M-V, 8 differences between them of over 0.2 eV (0.68 on average) were 29% off, and 100% had the right sign. So ωB97M-V missed our pass mark (tenfold, with differences under 50% off and 85% right in sign). No transition metal's rate was checked, nor the slowing at low pressure. These rates aren't in the simulation.", "CoCl2": {"fastest_at_400_°C": "CoCl2 → CoCl + Cl", "doubts": ["The splitting of Co2Cl4 isn't counted as decomposition. In ωB97M-V, under 0.1% of the formula units in 10 Pa are single CoCl2 at 100 °C, and 99.2% at 400 °C. The total lacks their reactions with each other, and the oligomers' own channels."], "log10 of a ceiling on the calculated channels' forward rate per second at 200, 300 and 400 °C": {"ωB97M-V": [-34.8, -26.1, -20.5], "PBE0-D3(BJ)": [-35.9, -26.8, -21.1], "r²SCAN-D4": [-36.8, -27.6, -21.7], "ωB97M(2)": [-34.3, -25.6, -20.1], "CCSD(T)": [-36.7, -27.6, -21.9]}}, "SiH4": {"fastest_at_400_°C": "SiH4 → SiH2 + H2", "doubts": ["This molecule is one of the check's. At 837 °C and high pressure, ωB97M-V's rate for single molecules is 7.4 times too slow."], "log10 of the calculated channels' forward rate per second at 200, 300 and 400 °C": {"ωB97M-V": [-13.9, -9.4, -6.3], "PBE0-D3(BJ)": [-14.8, -10.2, -6.9], "r²SCAN-D4": [-15.2, -10.5, -7.2], "ωB97M(2)": [-14.9, -10.2, -7.0], "CCSD(T)": [-14.4, -9.8, -6.7]}}, "H2": {"fastest_at_400_°C": "H2 → 2 H", "log10 of a ceiling on the calculated channels' forward rate per second at 200, 300 and 400 °C": {"ωB97M-V": [-39.8, -31.6, -25.8], "PBE0-D3(BJ)": [-38.0, -30.1, -24.5], "r²SCAN-D4": [-39.4, -31.3, -25.6], "ωB97M(2)": [-39.8, -31.6, -25.8], "CCSD(T)": [-40.2, -31.9, -26.1]}}}}, "simulated_growth": {"about": "Simulated every 25 °C. Growth is the metal's atoms a nm² in the last cycle, and counts from 0.15. It's unlimited, as in chemical vapour deposition, if it's over 30 or if a dose of the precursor by itself still deposits over a quarter as much after 200 to 1,900 s of it, on the shared steps, which lack any traps or routes that this cycle's add. That deposit may then still be changing, by tenfold or more. What one reactant deposits otherwise is named at about that share, and etching is a net loss of the metal. Such rates assume an endless supply of gas. Self-limited growth needn't be saturated, since the cycle may clear the residues that stop a reactant by itself. A window is where growth is self-limited, the metal's share of the deposit is within 9 at.% of the film's, the precursor doesn't go on depositing with its residues, and no foreign solid is named. One is named only if it's favoured at the end of every dose (in unlimited growth, of the precursor's), among the elements and the incomplete set of compounds, nearly all binary, that were calculated. The face also has to hold over one atom a nm² of each of its foreign elements, even if only in whole ligands, so a solid may be favoured within a window too. Of several, the one that gains most for each of its atoms is named, though another may be more stable. Where the cycles swing, and no solid passes that test in all of them, one that passes it in over half of them is named. Wherever growth passed those tests as self-limited, up to five cycles were also run with the precursor's dose 100 times as long, and likewise with that of any co-reactant with Al or Zn. The precursor's part of a deposit is its metal, and that co-reactant's is all the rest. Unless that part was then under 4.5 atoms a nm², or under 7.5 times the usual growth, whole runs followed with the dose 10 and 100 times as long, and one that swings gives its mean. A rise from one length to the next is steep if each usual dose's length adds over 0.15 atoms a nm², and over a quarter of the usual growth. Growth doesn't count as self-limited where that part passes 45 atoms a nm² (80 for the precursor on a metal, with a co-reactant of Si or B, or with one of Al or Zn where the precursor alone deposits under 0.15) with or after a steep rise, even if it then levels off. Where the hundredfold dose gave under 45, but over 13.5 and over 22.5 times the usual growth, a dose 1,000 times as long was run too, which counts only if its own rise is steep. All those runs start from the clean face, which a longer dose can poison sooner, so a rise can be missed. The amounts are given up to 400 °C, and not for the further runs. All four functionals put every checked deposition from a halide, a carbonyl or RuO4 too far uphill, by about half of its enthalpy's mean size, so a lack of growth, or etching, may be false even where they agree.", "doubt": "At 50 °C in RPBE the deposit's ratio of Si to Co is over an eighth off 1, so some or all of it is another silicide or the metal, though it counts as CoSi. For this halide the functionals may err downhill. rev-vdW-DF2's enthalpy of 1/2 [CoCl2]2(g) → Co(s) + Cl2(g) at 25 °C is 0.99 eV, 40% under ωB97M-V's 1.66 (which uses the metal's measured sublimation), and optB88-vdW's is near it. So their growth, above all by the precursor alone, may be false or begin too cold. Any metal from the precursor by itself grows at this compound face's rates, though it would soon cover the face, so such growth may be false. In rev-vdW-DF2 CoCl2's dose is over 10,000 times its vapour pressure at 50 to 225 °C, so it would probably just condense there. The model doesn't let it, so any growth there may be false. At 100 to 125 °C in rev-vdW-DF2 the cycles don't settle, but swing, and their mean is given. Such swings need the model's uniform layer, and may not be real. In rev-vdW-DF2 at 225 to 400 °C a dose converts or removes nearly all of the main solid in the one layer within reach, so with a deeper reach it might go on.", "rev-vdW-DF2": {"outcomes": {"50 to 200 °C": "self-limited growth, off the film's composition", "225 to 325 °C": "self-limited growth, off the film's composition; a dose converts or removes nearly all of the main solid within reach, so the amounts may depend on that assumed depth", "350 to 650 °C": "unlimited growth, off the film's composition; a dose converts or removes nearly all of the main solid within reach, so the amounts may depend on that assumed depth"}, "°C": [100, 150, 200, 250, 300, 350, 400], "Co in a cycle": [1.6, 5.4, 9.9, 15, 34, 40], "Si in a cycle": [3.1, 11, 20, 29, 39, 67, 81], "Co from the precursor alone": [0, 0.017, 0, 0.021, 0.18, 2.0], "where_the_layer_swings_from_cycle_to_cycle_so_that_the_last_ones'_mean_is_given": "100 to 125 °C"}, "r²SCAN+rVV10": {"°C": [100, 150, 200, 250, 300, 350, 400], "Si in a cycle": [29], "Co from the precursor alone": [0, 0, 0.018, 0, 0.0068, 0], "at_50_°C_where_the_cycles_give_no_growth": {"left_on_each_nm2": {"Si*": 15, "CoCl2*": 4.1, "CoCl*": 0.1}, "most_limiting_step": "CoCl* → Co* + Cl*, in the dose and purge of H2. Its barrier on the bare face is 0.92 eV. Made ten times faster both ways, it raises the growth a few cycles later from 0.098 to 0.15, the most of 14 tried that pile up no residue. Over the last 20 of 200 more cycles the mean growth is 0.15 with that haste, and 0.098 without. It makes a bare adatom, which real growth may not need."}}, "optB88-vdW": {"outcomes": {"50 to 200 °C": "self-limited growth, off the film's composition", "225 to 300 °C": "self-limited growth, off the film's composition; a dose converts or removes nearly all of the main solid within reach, so the amounts may depend on that assumed depth", "325 to 650 °C": "unlimited growth, off the film's composition; a dose converts or removes nearly all of the main solid within reach, so the amounts may depend on that assumed depth"}, "°C": [100, 150, 200, 250, 300, 350, 400], "Co in a cycle": [2.5, 5.2, 11, 15, 22, 34, 35], "Si in a cycle": [5.0, 10, 23, 30, 44, 68, 70], "Co from the precursor alone": [0, 0.021, 0.009, 0.03, 0.013, 0.12, 0.81]}, "RPBE": {"outcomes": {"50 °C": "self-limited growth; a dose converts or removes nearly all of the main solid within reach, so the amounts may depend on that assumed depth", "75 °C": "self-limited growth, off the film's composition", "100 to 650 °C": "self-limited growth, off the film's composition; a dose converts or removes nearly all of the main solid within reach, so the amounts may depend on that assumed depth"}, "°C": [100, 150, 200, 250, 300, 350, 400], "Co in a cycle": [12, 23, 26, 26, 26], "Si in a cycle": [24, 28, 37, 46, 52, 53, 51], "Co from the precursor alone": [0.011, 0, 0.0069, 0.024, 0, 0, 0]}, "rev-vdW-DF2, if every adsorbate crowds every other": {"50 to 175 °C": "no growth of CoSi", "200 to 250 °C": "self-limited growth, off the film's composition", "275 to 400 °C": "self-limited growth, off the film's composition; a dose converts or removes nearly all of the main solid within reach, so the amounts may depend on that assumed depth", "425 °C": "growth, off the film's composition; a dose converts or removes nearly all of the main solid within reach, so the amounts may depend on that assumed depth; the deposit rises steeply with a longer dose of CoCl2, to several layers", "450 to 650 °C": "unlimited growth, off the film's composition; a dose converts or removes nearly all of the main solid within reach, so the amounts may depend on that assumed depth"}, "rev-vdW-DF2, if a metal atom can join or leave the film with one halogen, as at a kink": {"50 to 250 °C": "self-limited growth, off the film's composition; a dose converts or removes nearly all of the main solid within reach, so the amounts may depend on that assumed depth", "275 °C": "unlimited growth, off the film's composition, with solid CoCl2 favoured; a dose converts or removes nearly all of the main solid within reach, so the amounts may depend on that assumed depth", "300 to 650 °C": "unlimited growth, off the film's composition; a dose converts or removes nearly all of the main solid within reach, so the amounts may depend on that assumed depth"}}, "one_simulated_cycle": {"about": "Cycle 6 of rev-vdW-DF2's simulation at 200 °C, on each nm². Only the largest amounts are given.", "doses": [{"dose": "CoCl2", "gases_given_off_less_taken_up": {"[CoCl2]2(g)": -5.0, "SiCl2(g)": 2.3, "CoCl2(g)": 0.024}, "left_after_its_purge": {"CoCl2*": 3.6, "SiCl3*": 2.8, "SiCl*": 1.1, "Si*": 0.36, "Cl*": 0.17}, "change_in_solids": {"CoSi(s)": 5.3, "CoSi2(s)": 1.0}}, {"dose": "SiH4", "gases_given_off_less_taken_up": {"H2(g)": 57, "SiH4(g)": -29, "SiCl2(g)": 4.2, "SiHCl3(g)": 1.6, "SiH3Cl(g)": 0.024, "SiH2Cl2(g)": 0.017, "HCl(g)": 0.0064}, "left_after_its_purge": {"Si*": 15, "Cl*": 3.6}, "change_in_solids": {"CoSi2(s)": 8.9, "CoSi(s)": -5.3}}, {"dose": "H2", "gases_given_off_less_taken_up": {"H2(g)": -2.1, "SiH3Cl(g)": 1.1, "HCl(g)": 0.75}, "left_after_its_purge": {"Si*": 14, "Cl*": 1.7}, "change_in_solids": {}}]}, "simulated_window_up_to_400_°C": {"rev-vdW-DF2": "none", "r²SCAN+rVV10": "none", "optB88-vdW": "none", "RPBE": "50 °C", "agreement": "The functionals disagree on whether there is one.", "rev-vdW-DF2, if every adsorbate crowds every other": "none", "rev-vdW-DF2, if a metal atom can join or leave the film with one halogen, as at a kink": "none", "self-limited growth, without the window's other conditions": {"rev-vdW-DF2": "50 to 325 °C", "r²SCAN+rVV10": "75 to 400 °C", "optB88-vdW": "50 to 300 °C", "RPBE": "50 to 400 °C"}}}